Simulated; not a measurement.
{"formula": "Ca6SnO8", "space_group": "Fm-3m", "property": "Seebeck coefficient against doping and temperature", "of": {"carriers": "holes"}, "method": {"name": "Boltzmann equation at a constant relaxation time, on HSE06's bands with spin–orbit coupling", "program": "The DFT code and BoltzTraP2 26.3.1", "known_error": "In our only tests with gaps over 1 eV in r²SCAN, on three oxides and TiCoSb, whose gaps reach 2.2 eV, it fell short of all 14 measured coefficients, typically by a third. Our tests had bands that were fitted to HSE06's levels at fewer k-points."}, "notes": ["Each mass is that of one parabolic band with as many holes and the same conductivity or Seebeck coefficient.", "While one sign of carrier conducts, the coefficient depends on how the relaxation time changes with energy, and not on its length. The second set of values has scattering in proportion to the density of states, which in doped crystals missed measurements by more, nearly always falling short, and sometimes had the wrong sign.", "Doping only moves the Fermi level in the static crystal's bands, which is crude at 10²¹ per cm³. Phonon drag and polarons are left out, and whether the crystal can be so doped or so heated isn't calculated.", "The remaining notes are on the crystal's structure and ground state.", "The gap in r²SCAN is typically 20 to 30% too narrow, by our tests."], "caution": "Some of these results are doubtful; see the notes after them.", "structure": {"cell": {"a": 9.521}, "sites": [["Ca", "24d", 0, 0.25, 0.25], ["Sn", "4a", 0, 0, 0], ["O", "8c", 0.25, 0.25, 0.25], ["O", "24e", 0.2208, 0, 0]], "relaxed_in": "r²SCAN", "starting_structure": "a calculated one, made by putting other elements into a structure from the Materials Project or the Crystallography Open Database and relaxing it with the learned potential PET-OMat"}, "values": {"net_doping_per_cm3": [1e+18, 1e+19, 1e+20, 1e+21], "seebeck_coefficient_microvolt_per_K": {"300 K": [781, 583, 386, 198], "600 K": [856, 658, 460, 263], "900 K": [888, 690, 492, 293]}, "seebeck_coefficient_with_scattering_by_density_of_states_microvolt_per_K": {"300 K": [723, 525, 329, 149], "600 K": [816, 617, 419, 226], "900 K": [863, 664, 466, 270]}, "conductivity_over_relaxation_time_1e18_per_ohm_m_s": {"300 K": [0.0082, 0.082, 0.81, 7.8], "600 K": [0.0065, 0.065, 0.65, 6.3], "900 K": [0.0053, 0.053, 0.53, 5.1]}, "fermi_level_below_the_valence_band_top_eV": {"300 K": [-0.17, -0.11, -0.05, 0.02], "600 K": [-0.4, -0.28, -0.16, -0.04], "900 K": [-0.65, -0.47, -0.29, -0.11]}, "conductivity_mass_in_electron_masses": {"300 K": [3.5, 3.5, 3.5, 3.6], "600 K": [4.3, 4.3, 4.3, 4.5], "900 K": [5.3, 5.3, 5.3, 5.5]}, "seebeck_mass_in_electron_masses": {"300 K": [9.3, 9.3, 9.3, 9.4], "600 K": [8.3, 8.3, 8.3, 8.1], "900 K": [7.1, 7.1, 7.1, 6.9]}, "highest_power_factor_over_relaxation_time_1e10_W_per_m_K2_s": {"300 K": 30, "600 K": 44, "900 K": 44}, "doping_at_that_power_factor_per_cm3": {"300 K": 1e+21, "600 K": 1e+21, "900 K": 1e+21}, "seebeck_coefficient_at_that_power_factor_microvolt_per_K": {"300 K": 198, "600 K": 263, "900 K": 293}, "gap_of_these_bands_eV": 4.9}, "ground_state": {"method": "r²SCAN", "program": "dft", "energy_above_hull_meV_per_atom": 14, "magnetic_order": "none"}, "notes_on_the_results": {"notes": ["HSE06's levels were calculated at every k-point. A rough fit to them, from r²SCAN's bands, served only to choose the first of those k-points.", "The bands have a gap of 4.90 eV, against a gap of 3.88 eV in r²SCAN with spin–orbit coupling.", "Within 0.3 eV of their top, the valence bands have maxima at Γ (one valley, shared by 2 bands), at X (3 valleys), at Γ (one valley, 0.05 eV lower), at Γ (one valley, shared by 2 bands, 0.10 eV lower) and further off at other points. Valleys with a barrier of under 15 meV between them count as one. Where two bands cross, the interpolation can make the crossing look like a valley.", "The sums count the calculated bands' states within 1.2 eV of the band edges, with BoltzTraP2's limit on the Fermi function's argument (fd._FD_XMAX) set to 60. For the second set, our script finds the mean squared velocity at each energy in bins of 0.005 meV, on up to eight randomly shifted k-meshes.", "BoltzTraP2 interpolated the bands from 47 k-points that symmetry leaves distinct, and misses further points near the edges by about 3 meV. As a check, the sums were repeated with those further points in the interpolation, with other random shifts. That changes the given tables of Seebeck coefficients and conductivities by 2% or less, with a coefficient's size taken as at least 86 μV/K and at most 500.", "The highest power factor is sought among the dopings of 10¹⁷ to 10²¹ per cm³ that give the coefficient the carriers' own sign, and leave the Fermi level within 0.5 eV of the gap. At 300, 600 and 900 K it is still rising at one of those limits."]}, "run_times": {"this_property": ["r²SCAN+SOC single point with band energies, 5 runs (15 atoms, 4×4×4 k-mesh): from 9 s (bands at 7 k-points) to 23 s (bands at 59 k-points) on 16 vCPUs (AMD EPYC), summing to 66 s.", "r²SCAN+SOC single point with band energies (15 atoms, 4×4×4 k-mesh, bands at 3 k-points): 18 s on 4 vCPUs (AMD EPYC).", "Gaussian-process model of a hybrid's correction to the bands, 4 runs: 1 to 2 s each on 4 vCPUs (AMD EPYC), summing to 7 s.", "HSE06+SOC single point with band energies, 4 runs (15 atoms, 16 k-points, light settings): from 91 s (bands at 13 k-points) to 28 min (bands at 99 k-points) on 16 vCPUs, summing to 34 min.", "BoltzTraP2, band interpolation and Boltzmann transport, 2 runs (15 atoms, 17 bands): 32 s (75 irreducible k-points) and 38 s (47 irreducible k-points) on 4 vCPUs (AMD EPYC).", "BoltzTraP2, band interpolation and search for valleys (15 atoms, 17 bands, 47 irreducible k-points): 3 s on 4 vCPUs (AMD EPYC).", "Together these used 9.3 vCPU-hours."]}}